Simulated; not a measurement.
{"fragment": "SiF3CH3", "formula": "SiCH3F3", "face": "NiSi(111)", "about": "Part of a network of reactions for the thermal atomic layer deposition of NiSi on itself. The slab was cut from the crystal at rev-vdW-DF2's lattice (a = 5.156, b = 3.364, c = 5.600 Å), and is 8.2 Å thick, with its lowest 57% of atoms held and Ni and Si outermost. In rev-vdW-DF2 it had the lowest surface energy, by only 1 to 3%, of 39 endings of 9 low-index faces that aren't polar, each in its smallest cell, at chemical potentials midway between those of the film's equilibria with its two neighbouring solids. In rev-vdW-DF2's tests of this slab with Cl, CO and an adatom, a finer k-mesh than the energies' moved an energy of adsorption by up to 0.01 eV (0.8%), a wider cell (where the site was the same) by 0.009 eV (0.7%), and more held layers by 0.03 eV (2.3%), where the percentages are of those energies' mean size.", "method": "Plane-wave PAW DFT. rev-vdW-DF2 made the structures and vibrations, from starts that learned potentials proposed, and r²SCAN+rVV10, optB88-vdW and RPBE are single points on those structures. optB88-vdW is close kin to rev-vdW-DF2, so their agreement shows little, and RPBE has no dispersion, so it binds large fragments too weakly. A star marks what is adsorbed. Each fragment is alone in its cell on a clean face, where a film that grows is crowded and rough. Energies are electronic, with no zero-point energy unless they say so. The slab is Ni42Si48, with its lowest 51 atoms held, in a cell of 1.16 nm² by 27.5 Å, with a dipole correction. Its k-mesh is 2×2 shifted for structures and 3×3 shifted for energies, which are extrapolated from a Gaussian smearing of 0.2 eV. Each energy had a search for lower electronic states. rev-vdW-DF2's also tested for a magnet, and the other methods have spin only where it found one. Free molecules and solids were relaxed in rev-vdW-DF2 too, in cells and meshes of their own, and each method has one cutoff for them and the slab. Atoms count as bonded within 1.22 times the sum of their covalent radii plus 0.1 Å, and hollows of different stacking aren't told apart. Wavenumbers are with the slab held still, so by the reduced mass the stretch of a bond to one of its atoms is too low, by up to about half where that atom is much the lighter.", "search": "The learned potential PET-MAD relaxed 112 starts, which were made by bringing the free molecule down onto the face, so a form that lies behind a barrier isn't among them. It then tried 96 changes to the lowest. Another learned potential relaxed 144 more starts. DFT relaxed 5 of the proposed structures.", "known_errors": ["Against 9 binding energies of H, O and small molecules on Ru, Rh and Ir, derived from measurements, the mean absolute error was 0.33 eV (29% of the mean size) in rev-vdW-DF2, 0.49 (43%) in r²SCAN+rVV10, 0.33 (29%) in optB88-vdW and 0.29 (25%) in RPBE. In rev-vdW-DF2, all of them were too strong. RPBE's error is mostly that of NH₃ and two alkanes, which it binds too weakly or not at all. In rev-vdW-DF2, 7 differences between them of over 0.2 eV (0.61 on average) were 25% off, and 100% had the right sign. So rev-vdW-DF2 missed our pass mark (0.2 eV and 25%, with differences under 50% off and 85% right in sign). Trends between faces are barely tested. No measured case had a halogen, a precursor or a large ligand, or was on Mo or a compound.", "A random 75 early fragments were searched again, about three times as hard and from another seed. In rev-vdW-DF2 that found a state over 0.1 eV lower (3% of a mean formation energy) in 6 of them, by at most 0.8 eV. The larger ones among them had had about 50 to 65 starts on PET-MAD, where later ones have 112."], "adsorption_energy_eV": {"reaction": "SiF3CH3(g) → SiF3CH3*", "rev-vdW-DF2": -0.31, "r²SCAN+rVV10": -0.35, "optB88-vdW": -0.4, "RPBE": 0.11, "range": "0.51 eV, 174% of their mean size (0.09 eV without RPBE)", "signs": "differ, but only by RPBE's"}, "formation_energy_eV": {"reaction": "CH4(g) + SiH4(g) + 3 HF(g) → SiF3CH3* + 4 H2(g)", "rev-vdW-DF2": -4.17, "r²SCAN+rVV10": -4.47, "optB88-vdW": -4.42, "RPBE": -3.27, "range": "1.20 eV, 29% of their mean size (0.30 eV without RPBE)", "signs": "agree"}, "desorption": {"about": "Whole, by detailed balance with an ideal gas, assuming that every collision sticks with no barrier, on 15 sites a nm². It may react sooner. The adsorbate's atoms vibrate harmonically on a rigid slab, with imaginary modes and those under 50 cm⁻¹ raised to that, which understates the entropy of what is loosely bound.", "°C": [200, 300, 400], "rev-vdW-DF2_zero_point_change_on_adsorbing_eV": 0.01, "free_energy_of_adsorption_at_10_Pa_eV": {"rev-vdW-DF2": [0.82, 1.04, 1.26], "r²SCAN+rVV10": [0.78, 1.0, 1.21], "optB88-vdW": [0.73, 0.95, 1.17]}, "log10_rate_constant_per_s": {"rev-vdW-DF2": [12.6, 13.0, 13.3], "r²SCAN+rVV10": [12.2, 12.6, 12.9], "optB88-vdW": [11.7, 12.2, 12.6], "range": [0.9, 0.8, 0.7]}, "unbound_at_this_structure_or_too_weakly_bound_for_a_rate_in": ["RPBE"]}, "in_rev-vdW-DF2": {"bonded": "no bond to the slab", "bonds_to_the_slab_Å": "none, and the nearest contact is 2.98 Å", "own_bonds_Å": {"C1–H2": 1.1, "C1–H3": 1.1, "C1–H4": 1.1, "C1–Si5": 1.83, "Si5–F6": 1.59, "Si5–F7": 1.6, "Si5–F8": 1.59}, "bader_charge_e": -0.06, "bader_charges_e": {"C1": -0.78, "H2": 0.04, "H3": 0.04, "H4": 0.04, "Si5": 3.17, "F6": -0.86, "F7": -0.87, "F8": -0.84}, "work_function_eV": {"clean": 4.92, "with_it": 4.76}, "largest_move_of_a_slab_atom_Å": 0.02, "wavenumbers_cm-1": "11i 12 19 35 38 46 131 210 211 307 314 362 669 771 772 861 915 936 1263 1399 1400 2945 3022 3038", "poses_and_their_eV_above_it_on_the_structures_mesh": [["no bond to the slab", 0.0], ["no bond to the slab", 0.02]], "structure_Å": "C1 0.00 0.00 3.71; H2 -0.50 -0.10 2.73; H3 -0.22 -0.90 4.31; H4 -0.42 0.88 4.22; Si5 1.81 0.19 3.47; F6 2.17 1.49 2.63; F7 2.44 -1.05 2.70; F8 2.58 0.32 4.86"}, "run_times": ["a search for a fragment's poses with the learned potential PET-MAD (98 atoms): 852 s on 16 vCPUs (AMD EPYC).", "relaxations with a learned potential, and not DFT (98 atoms): 20 s on one shared H100.", "rev-vdW-DF2 relaxation of a slab, 6 runs (90 to 98 atoms): 40 to 511 s each on 16 vCPUs (AMD EPYC).", "rev-vdW-DF2 single point on a slab, with a search for lower electronic states, 3 runs (90 to 98 atoms): 25 to 403 s each on 16 vCPUs (AMD EPYC).", "r²SCAN+rVV10 single point on a slab, with a search for lower electronic states, 2 runs (90 to 98 atoms): 171 to 324 s each on 16 vCPUs (AMD EPYC).", "optB88-vdW single point on a slab, with a search for lower electronic states, 2 runs (90 to 98 atoms): 38 to 101 s each on 16 vCPUs (AMD EPYC).", "RPBE single point on a slab, with a search for lower electronic states, 2 runs (90 to 98 atoms): 40 to 77 s each on 16 vCPUs (AMD EPYC).", "rev-vdW-DF2 force constants of an adsorbate by finite differences in the DFT code, 2 runs (98 atoms): 590 to 656 s each on 16 vCPUs (AMD EPYC)."]}